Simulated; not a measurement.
{"formula": "MnTiO3", "space_group": "R-3", "property": "the gap and the moments in HISS, a hybrid with two range separations", "method": {"name": "a middle-range hybrid, starting from the crystal as relaxed in r²SCAN+U (U = 1.7 eV on Mn and 1.4 eV on Ti)", "program": "dft", "run_in": "HISS", "in_general": "HISS has exact exchange only at middle range (Lucero et al., 2012). Spin–orbit coupling and zero-point motion are left out. Allowing for those, in our tests it usually beat HSE06 in main-group semiconductors above 1.5 eV (tetrahedral ones mostly within 0.3), copper and silver halides, and wide-gap ionic crystals, though there it stays too narrow. Narrower gaps were too wide, and transition-metal oxides' by up to 3 eV. The DFT code gives the levels and the moments, and our own scripts find the band edges among them.", "caveats": ["The authors of HISS fitted its three parameters partly to the band gaps of a small set of solids, and this crystal may have been among them."]}, "notes": ["The DFT code calculated the crystal as relaxed in r²SCAN+U, with no atom moved and in its magnetic order, in HISS, which has exact exchange only at middle range, on PBE: at most 36%, where two electrons are 0.8 Å apart, and none where they meet or are far apart."], "structure": {"cell": {"a": 5.143, "c": 14.29}, "sites": [["Mn", "6c", 0, 0, 0.1408], ["Ti", "6c", 0, 0, 0.3525], ["O", "18f", 0.015, 0.3775, 0.9227]], "relaxed_in": "r²SCAN+U (U = 1.7 eV on Mn and 1.4 eV on Ti)", "starting_structure": "a measured one from the Crystallography Open Database"}, "values": {"band_gap_by_HISS_in_eV": 4.36, "excess_of_the_least_direct_gap_over_the_band_gap_by_HISS_in_eV": 0.06}, "notes_on_the_results": {"notes": ["Band gap (HISS): 4.36 eV, indirect, from a point near k = (0.43, −0.03, 0.73) to a point near k = (0.09, 0.39, 0.54). The least direct gap is 4.41 eV, at a point near k = (0.08, 0.4, 0.08). r²SCAN+U's own gap is 2.64 eV, and its least direct gap is 2.69 eV. Here k is in the reciprocal axes of the conventional cell.", "Moments in HISS: Mn 4.21 (4.15 before) μB, with a net moment of 0.00 μB per formula unit."]}, "run_times": {"this_calculation": ["HISS single point with band energies (10 atoms, 4×4×4 k-mesh, bands at 3 k-points, spin-polarised): 48 s on 16 vCPUs (AMD EPYC)."]}}